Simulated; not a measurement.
{"formula": "LaRh3Si7", "space_group": "R-3c", "property": "electric field gradients and quadrupole couplings", "method": {"name": "r²SCAN", "program": "dft", "known_error": "In our tests on 74 crystals, 83 quadrupole couplings of various elements lay typically 10% from the measured ones, and within 25% four times in five, though small ones can be far off."}, "notes": ["The gradients are for atoms at rest. Vzz is the tensor's principal value of largest size. A coupling is the size of eQVzz/h, for the isotope's tabulated quadrupole moment Q (Stone, IAEA, INDC(NDS)-0833, 2021). A site's number counts its element's sites in the structure's order."], "caution": "Some of these results are doubtful; see the notes after them.", "values": {"sites": {"La": {"Vzz_1e21_V_per_m2": 7.2, "asymmetry": 0.0, "Vzz_axis": "along c", "isotope": "139La", "quadrupole_coupling_size_MHz": 35.8, "highest_NQR_line_MHz": 7.68}, "Rh": {"Vzz_1e21_V_per_m2": -7.08, "asymmetry": 0.54}, "Si1": {"Vzz_1e21_V_per_m2": 4.14, "asymmetry": 0.0}, "Si2": {"Vzz_1e21_V_per_m2": 3.89, "asymmetry": 0.96}}}, "structure": {"cell": {"a": 7.688, "c": 20.161}, "sites": [["La", "6b", 0, 0, 0], ["Rh", "18e", 0.3168, 0, 0.25], ["Si", "6a", 0, 0, 0.25], ["Si", "36f", 0.0103, 0.1988, 0.1381]], "relaxed_in": "r²SCAN", "starting_structure": "a guess, made by putting other elements into a known structure and scaling its cell"}, "ground_state": {"method": "r²SCAN", "program": "dft", "energy_above_hull_meV_per_atom": 48, "magnetic_order": "none"}, "notes_on_the_results": {"notes": ["At Rh, Si1 and Si2, a coarser mesh of k-points may change the gradient by up to a quarter, or by 0.04 × 10²¹ V/m² where it is small.", "Where the asymmetry is near 1, Vzz's sign and axis say little.", "The remaining notes are on the crystal's structure and ground state.", "The ground state's bands, in r²SCAN, touch or overlap only slightly, and that functional can close a real gap."]}, "run_times": {"this_property": ["r²SCAN single point with electric field gradients, 2 runs (22 atoms): 9 s (320 k-points) and 26 s (700 k-points) on 16 vCPUs (Intel Xeon)."]}}